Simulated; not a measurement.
{"formula": "Ca12MgCu6", "space_group": "Im-3", "property": "optical response and colour of a metal", "method": {"name": "r²SCAN", "program": "dft", "known_error": "In our tests on 21 metals, its reflectance near 633 nm missed the measured one by 4 percentage points in the median, but by 19 to 28 in copper, TiN and AuAl₂, and in an earlier test by 38 in VN."}, "notes": ["The spectrum is that of independent particles, without local fields or spin–orbit coupling. The free electrons' damping isn't calculated, but taken as 0.1 eV. The transitions between bands are smeared by 0.1 eV, and their lifetimes, which would smooth peaks and dips, are left out.", "A reflectance is a flat surface's at normal incidence, and the colour is that of its mirror reflection in daylight. They and ε are means over polarisations. The film is free-standing and has that mean ε, and the sunlight is AM1.5G. The sphere is far smaller than the wavelength, and a value for a range is a mean over photon energy.", "r²SCAN puts the filled d bands of Cu too high, so any transitions from them begin too low, in a true metal by some tenths of an eV.", "The lowest plasmon is taken as the first energy at which ε₁ rises through zero with an ε₂ under 2, or under 5 if that zero is sharp. The strongest peak of energy loss can lie far higher. Over 8 eV ε₁ often grazes zero, so the plasmon can be many eV wide, and another zero could have counted. Its energy hasn't been tested against measurement."], "structure": {"cell": {"a": 10.405}, "sites": [["Ca", "24g", 0, 0.184, 0.3053], ["Mg", "2a", 0, 0, 0], ["Cu", "12e", 0.114, 0, 0.5]], "relaxed_in": "r²SCAN", "starting_structure": "a calculated one from the Alexandria database"}, "values": {"unscreened_plasma_energy_of_free_electrons_eV": 2.67, "lowest_plasmon_eV": 9.73, "interband_onset_eV": null, "reflectance_percent": {"450 nm": 56, "550 nm": 72, "633 nm": 71, "650 nm": 71}, "permittivity_at_633_nm": {"ε1": -9.8, "ε2": 7.7}, "interband_ε2": {"0.5 eV": 98, "0.75 eV": 56, "1 eV": 25, "1.25 eV": 14, "1.5 eV": 9.9, "2 eV": 7.3, "3 eV": 3.8, "5 eV": 2.7}, "plasmonic_quality_−ε1/ε2_at_633_nm": 1.3, "colour_CIELAB": {"L*": 87, "a*": -4, "b*": 12, "C*": 13}, "sunlight_absorbed_by_an_opaque_piece_percent": 28, "daylight_through_a_10_nm_film_percent": 52, "absorption_of_a_small_sphere_in_water_um2_per_um3": {"400 to 700 nm": 51, "700 to 1350 nm": 5.7}, "mean_interband_ε2_from_800_to_2500_nm": 35}, "ground_state": {"method": "r²SCAN", "program": "dft", "energy_above_hull_meV_per_atom": 38, "magnetic_order": "none"}, "notes_on_the_results": {"notes": ["With the transitions between bands, the lowest plasmon lies at 9.73 eV, where the mean ε₁ rises through zero and ε₂, with the free electrons' part, is 0.46.", "Up to 8 eV, the mean ε₂ of the transitions between bands has a local peak of 2.9 at 5.2 eV. It is already over 1 at 0.3 eV, the lowest energy that is looked at, so no onset is given. A clear window, in which it stays under 1 just above the plasmon, is looked for only where the plasmon lies under 5 eV.", "Between 0.5 and 5 eV, a small sphere of it in water absorbs with its most prominent peak at 3.48 eV, where its cross-section for each volume is 110 μm² per μm³ and ε is −2.3 + 2.8i. The sphere's plasmon needs ε₁ near −3.5 and a small ε₂."]}, "run_times": {"this_property": ["r²SCAN single point with independent-particle optics (19 atoms, 5×5×5 k-mesh, 335 bands, k·p interpolation between the k-points): 3.0 min on 4 vCPUs (AMD EPYC)."]}}